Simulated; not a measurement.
{"formula": "Mg4ZnO5", "space_group": "C2/m", "property": "infrared spectrum", "method": {"name": "r²SCAN, from the harmonic vibrations at Γ and the Born charges", "program": "dft", "known_error": "In our tests of r²SCAN on 200 measured infrared and Raman lines of 41 crystals, half of the frequencies were within 1.6% and nine in ten within 7%, soft ones worst, but no intensity was compared with a measurement."}, "notes": ["By symmetry, the optical modes are 8Ag + 4Bg, seen in Raman spectra alone; and 5Au + 10Bu, seen in infrared spectra alone.", "The lines are at their harmonic, transverse frequencies. Stability away from Γ wasn't calculated. Intensities are areas, averaged over directions and for a mole of the formula as it's written. A relative one has the largest as 100, and is null where symmetry forbids the line. Brackets give the direction of the field that is absorbed. Only the main shares of the kinetic energy are given. A line with no motion named may still stretch bonds.", "The remaining notes are on the crystal's structure and ground state.", "The gap in r²SCAN is typically 20 to 30% too narrow, by our tests."], "caution": "Some of these results are doubtful; see the notes after them.", "values": {"infrared_active_lines": 15, "strongest_line_cm-1": 392, "its_intensity_km_per_mol": 1188, "total_intensity_km_per_mol": 6066, "highest_polar_longitudinal_frequency_cm-1": 693, "lines": [{"frequency_cm-1": 150, "symmetry": "Au (∥ b)", "relative_intensity": 5, "raman_active": false, "kinetic_energy": "Zn 72%, Mg 17%"}, {"frequency_cm-1": 199, "symmetry": "Bu (⊥ b)", "relative_intensity": 7, "raman_active": false, "kinetic_energy": "Zn 62%, Mg 26%"}, {"frequency_cm-1": 218, "symmetry": "Bu (⊥ b)", "relative_intensity": 8, "raman_active": false, "kinetic_energy": "Zn 67%, Mg 21%"}, {"frequency_cm-1": 247, "symmetry": "Bg", "relative_intensity": null, "raman_active": true, "kinetic_energy": "Mg 75%, O 25%"}, {"frequency_cm-1": 266, "symmetry": "Au (∥ b)", "relative_intensity": 3, "raman_active": false, "kinetic_energy": "Mg 83%, O 16%"}, {"frequency_cm-1": 270, "symmetry": "Ag", "relative_intensity": null, "raman_active": true, "kinetic_energy": "Mg 84%, O 16%"}, {"frequency_cm-1": 281, "symmetry": "Bg", "relative_intensity": null, "raman_active": true, "kinetic_energy": "Mg 98%"}, {"frequency_cm-1": 321, "symmetry": "Ag", "relative_intensity": null, "raman_active": true, "kinetic_energy": "Mg 95%"}, {"frequency_cm-1": 353, "symmetry": "Bg", "relative_intensity": null, "raman_active": true, "kinetic_energy": "O 96%"}, {"frequency_cm-1": 362, "symmetry": "Bu (⊥ b)", "relative_intensity": 97, "raman_active": false, "kinetic_energy": "O 64%, Mg 31%"}, {"frequency_cm-1": 366, "symmetry": "Au (∥ b)", "relative_intensity": 53, "raman_active": false, "kinetic_energy": "O 83%, Mg 17%"}, {"frequency_cm-1": 368, "symmetry": "Bu (⊥ b)", "relative_intensity": 60, "raman_active": false, "kinetic_energy": "Mg 65%, O 33%"}, {"frequency_cm-1": 379, "symmetry": "Au (∥ b)", "relative_intensity": 66, "raman_active": false, "kinetic_energy": "O 79%, Mg 20%", "motion": "stretches Mg–O"}, {"frequency_cm-1": 386, "symmetry": "Ag", "relative_intensity": null, "raman_active": true, "kinetic_energy": "O 54%, Mg 46%", "motion": "stretches Mg–O"}, {"frequency_cm-1": 392, "symmetry": "Bu (⊥ b)", "relative_intensity": 100, "raman_active": false, "kinetic_energy": "Mg 59%, O 40%", "motion": "stretches Mg–O"}, {"frequency_cm-1": 401, "symmetry": "Au (∥ b)", "relative_intensity": 42, "raman_active": false, "kinetic_energy": "O 78%, Mg 22%", "motion": "stretches Mg–O"}, {"frequency_cm-1": 404, "symmetry": "Bu (⊥ b)", "relative_intensity": 52, "raman_active": false, "kinetic_energy": "O 77%, Mg 22%", "motion": "stretches Mg–O"}, {"frequency_cm-1": 405, "symmetry": "Bg", "relative_intensity": null, "raman_active": true, "kinetic_energy": "O 77%, Mg 23%", "motion": "stretches Mg–O"}, {"frequency_cm-1": 414, "symmetry": "Ag", "relative_intensity": null, "raman_active": true, "kinetic_energy": "O 53%, Mg 47%"}, {"frequency_cm-1": 421, "symmetry": "Bu (⊥ b)", "relative_intensity": 11, "raman_active": false, "kinetic_energy": "O 50%, Mg 47%", "motion": "stretches Mg–O"}, {"frequency_cm-1": 435, "symmetry": "Ag", "relative_intensity": null, "raman_active": true, "kinetic_energy": "O 80%, Mg 20%", "motion": "stretches Mg–O"}, {"frequency_cm-1": 442, "symmetry": "Bu (⊥ b)", "relative_intensity": 4, "raman_active": false, "kinetic_energy": "O 63%, Mg 34%"}, {"frequency_cm-1": 486, "symmetry": "Ag", "relative_intensity": null, "raman_active": true, "kinetic_energy": "Mg 75%, O 25%"}, {"frequency_cm-1": 548, "symmetry": "Bu (⊥ b)", "relative_intensity": 0, "raman_active": false, "kinetic_energy": "O 99%", "motion": "stretches Mg–O"}, {"frequency_cm-1": 551, "symmetry": "Ag", "relative_intensity": null, "raman_active": true, "kinetic_energy": "O 94%"}, {"frequency_cm-1": 573, "symmetry": "Bu (⊥ b)", "relative_intensity": 1, "raman_active": false, "kinetic_energy": "O 84%"}, {"frequency_cm-1": 598, "symmetry": "Ag", "relative_intensity": null, "raman_active": true, "kinetic_energy": "O 74%, Mg 26%"}]}, "structure": {"cell": {"a": 9.89, "b": 2.984, "c": 7.304, "beta": 119.53}, "sites": [["Mg", "4i", 0.2017, 0, 0.7996], ["Mg", "4i", 0.4016, 0, 0.602], ["Zn", "2a", 0, 0, 0], ["O", "2c", 0, 0, 0.5], ["O", "4i", 0.2013, 0, 0.303], ["O", "4i", 0.3974, 0, 0.1022]], "relaxed_in": "r²SCAN", "starting_structure": "a calculated one from the Alexandria database"}, "ground_state": {"method": "r²SCAN", "program": "dft", "energy_above_hull_meV_per_atom": 18, "magnetic_order": "none"}, "notes_on_the_results": {"notes": ["The second strongest line, at 362 cm⁻¹, is 97% as strong as the strongest, so a small error could make them change places.", "The Born charges, as means over directions and each element's atoms, are 2.02 for Mg, 2.21 for Zn and −2.06 for O."]}, "run_times": {"this_property": ["r²SCAN DFPT Γ-point phonons, permittivity and Born charges with their ground state (10 atoms, 108 k-points, 108-point k-mesh for the density and further k-points of its own for the field's response): 68 s on 4 vCPUs (Intel Xeon Platinum 8488C)."]}}